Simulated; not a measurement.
{"formula": "BaCoPaO5", "space_group": "C2/c", "property": "magnetic ordering temperature, exchange couplings and magnons", "method": {"name": "r²SCAN+U (U = 2.3 eV on Co) fit to collinear orders' energies, with a classical Monte Carlo", "program": "The DFT code and UppASD 6.0.2", "known_error": "On oxides and fluorides with a U it was mostly too low, and came within a quarter of the measured ordering temperature for 7 of 9 in our first test but only 1 of 11 in a second, where it gave 0.1 to 2 times the measured one, and it was far too high for a ferromagnetic iodide."}, "notes": ["The couplings are from the energies of collinear orders, with the relaxed crystal held. 16 runs were made, in cells of up to 32 atoms. The k-meshes have 20 to 45 points.", "The magnons are from linear spin-wave theory without anisotropy.", "The Curie–Weiss temperature is much rougher than an ordering temperature, and can have the wrong sign where couplings compete.", "A coupling's neighbours are the number of such pairs that an atom of its first site has, on average.", "With the same couplings, quantum spins S would have mean-field and Curie–Weiss temperatures (S + 1)/S times as large as these classical ones.", "With a U the couplings and magnons may still be too strong. Classical spins order too low, which can hide that in the temperature.", "The values leave out spin–orbit coupling.", "The remaining notes are on the crystal's structure and ground state.", "Few compounds of Pa have been made, so a missing competing phase is likelier than usual.", "In our tests on oxides, the gap in r²SCAN with a U missed measured ones by 0.5 eV on average, and was about as often too wide as too narrow.", "r²SCAN+U can choose the wrong magnetic order, or give one to a crystal that really has none."], "structure": {"cell": {"a": 7.189, "b": 10.002, "c": 7.959, "beta": 111.82}, "sites": [["Ba", "4e", 0, 0.3365, 0.25], ["Co", "4e", 0, 0.6835, 0.25], ["Pa", "4a", 0, 0, 0], ["O", "4e", 0, 0.0763, 0.25], ["O", "8f", 0.0908, 0.201, 0.6096], ["O", "8f", 0.1843, 0.4369, 0.9052]], "relaxed_in": "r²SCAN+U (U = 2.3 eV on Co)", "starting_structure": "a calculated one from the Alexandria database"}, "values": {"neel_temperature_K": 13, "mean_field_temperature_K": 28, "curie_weiss_temperature_K": -40, "model_keeps_the_order": true, "magnon_bandwidth_meV": 4.4, "fastest_magnon_speed_km_per_s": 2.5, "slowest_magnon_speed_km_per_s": 0.37, "mean_spins_with_what_they_induce_μB": {"Co": 4.0}, "chief_couplings": [{"pair": "Co–Co", "distance_Å": 4.46, "neighbours": 2, "spins": "opposed", "J_meV": -2.92}, {"pair": "Co–Co", "distance_Å": 5.41, "neighbours": 2, "spins": "opposed", "J_meV": 0.06}, {"pair": "Co–Co", "distance_Å": 6.16, "neighbours": 4, "spins": "parallel", "J_meV": -0.29}, {"pair": "Co–Co", "distance_Å": 6.42, "neighbours": 2, "spins": "opposed", "J_meV": -0.11}, {"pair": "Co–Co", "distance_Å": 7.19, "neighbours": 2, "spins": "parallel", "J_meV": -0.13}, {"pair": "Co–Co", "distance_Å": 7.48, "neighbours": 2, "spins": "opposed", "J_meV": -1.44}, {"pair": "Co–Co", "distance_Å": 7.96, "neighbours": 2, "spins": "parallel", "J_meV": -0.01}]}, "ground_state": {"method": "r²SCAN+U", "program": "dft", "energy_above_hull_meV_per_atom": 92, "magnetic_order": "antiferromagnetic"}, "notes_on_the_results": {"notes": ["They are fitted to E = −Σ J e·e over pairs of unit vectors, so a positive J favours parallel spins. There are 7 couplings, out to 8.0 Å, which take in those of longer bonds. The fit has no separate term for one bond within that reach, at 7.73 Å, so its coupling is either missing or taken in by others. The fit misses the energies by 0.00 meV per spin, where those energies span 8.8 meV per spin.", "All of one atom's couplings add up to: Co +7.36 meV. In such a sum each counts as positive where it favours this order. In the model, parallel spins lie 8.8 meV per spin above this order, with the structure held.", "In the model this order is stable against every small turn, so no spiral, canting or other order lies lower."]}, "run_times": {"this_property": ["r²SCAN+U single point, 2 runs (16 atoms, 45 k-points, spin-polarised): 45 to 79 s each on 4 vCPUs (Intel Xeon).", "r²SCAN+U single point, 14 runs (32 atoms, spin-polarised): from 33 s to 79 s (both of those: 24 k-points) on 16 vCPUs (Intel Xeon), summing to 12 min.", "UppASD, classical Heisenberg Monte Carlo temperature scan with the model's ground state and spin waves (2 spins and 16 couplings per cell, supercells of some thousands of spins): 15 s on 16 vCPUs (Intel Xeon).", "Together these used 3.3 vCPU-hours."]}}